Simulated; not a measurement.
{"formula": "TaCl5", "space_group": "C2/m", "property": "a calculation that gave no result", "of": "the cohesive energy", "method": {"name": "diffusion Monte Carlo on cohesion, starting from the crystal as relaxed in r²SCAN+rVV10", "program": "Quantum ESPRESSO 7.5; QMCPACK 4.4.0", "in_general": "Fixed-node diffusion Monte Carlo on LDA's orbitals with ccECP pseudopotentials, extrapolated from two supercells and two time steps, without vibrations or spin–orbit coupling. In our tests this set-up missed twelve simple crystals' measurements without zero-point energy (Goldzak et al., 2022) by 0.05 eV per atom on average and 0.12 at most. r²SCAN's average was 0.06. This set-up missed some compounds of Ti or later groups' metals by up to 0.8. Quantum ESPRESSO gives the crystal's orbitals and size corrections, and QMCPACK its energy. The free atoms are QMCPACK's on PySCF's orbitals, or PySCF's alone for H, Li, Be, Na and Mg. Our own scripts extrapolate the energies."}, "notes": ["Its times may leave out other runs that it had begun."], "structure": {"cell": {"a": 18.263, "b": 17.723, "c": 5.802, "beta": 90.51}, "sites": [["Ta", "4g", 0, 0.1108, 0], ["Ta", "8j", 0.1668, 0.3891, 0.4843], ["Cl", "4i", 0.0521, 0, 0.228], ["Cl", "4i", 0.2812, 0, 0.7406], ["Cl", "4i", 0.3854, 0, 0.2913], ["Cl", "8j", 0.0559, 0.1922, 0.2443], ["Cl", "8j", 0.0647, 0.4019, 0.2489], ["Cl", "8j", 0.1021, 0.0979, 0.7707], ["Cl", "8j", 0.1109, 0.308, 0.7269], ["Cl", "8j", 0.2226, 0.3079, 0.2422], ["Cl", "8j", 0.2311, 0.0979, 0.2809]], "relaxed_in": "r²SCAN+rVV10", "starting_structure": "a measured one from the Crystallography Open Database"}, "notes_on_the_results": {"notes": ["The calculation failed on TaCl₅ in C2/m. In one of its supercells the walk, or the fit of its trial wavefunction, was unstable."]}, "run_times": {"this_calculation": ["Quantum ESPRESSO, LDA ground states without and with the KZK finite-size correction (36 atoms, 16 k-points, 420 Ry cutoff): 74 min on 32 vCPUs (AMD EPYC)."]}}